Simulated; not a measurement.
{"formula": "C3H5NO2SZn", "space_group": "P2_12_12_1", "property": "effective masses", "method": {"name": "r²SCAN+rVV10 without spin–orbit coupling or phonons, as the bare bands' conductivity masses, averaged over each edge's carriers at 300 K", "program": "The DFT code and BoltzTraP2 26.3.1", "known_error": "In our tests against HSE06 with spin–orbit coupling, r²SCAN's mean masses were 8% off for the electrons of 12 semiconductors and 13% off for the holes of nine, which were mostly too light."}, "notes": ["A carrier's mass is the harmonic mean over directions.", "The distance to the next band is the least at one k-point, among the states within 0.1 eV of the edge.", "Coordinates of k are in the reciprocal axes of the conventional cell.", "The remaining notes are on the crystal's structure and ground state.", "The gap in r²SCAN+rVV10 is typically 20 to 30% too narrow, by our tests."], "structure": {"cell": {"a": 5.931, "b": 8.739, "c": 9.35}, "sites": [["N", "4a", 0.1788, 0.2069, 0.24], ["H", "4a", 0.0204, 0.2256, 0.2774], ["H", "4a", 0.1342, 0.3672, 0.7242], ["H", "4a", 0.1936, 0.1933, 0.6341], ["H", "4a", 0.162, 0.8231, 0.9396], ["H", "4a", 0.1891, 0.0916, 0.2251], ["Zn", "4a", 0.2295, 0.3221, 0.0505], ["C", "4a", 0.0815, 0.2487, 0.7105], ["C", "4a", 0.1582, 0.7439, 0.8486], ["C", "4a", 0.2277, 0.5861, 0.9028], ["O", "4a", 0.0966, 0.5228, 0.9941], ["O", "4a", 0.094, 0.4706, 0.358], ["S", "4a", 0.1083, 0.1454, 0.88]], "relaxed_in": "r²SCAN+rVV10", "starting_structure": "a measured one from the Crystallography Open Database"}, "values": {"electron_mass_mₑ": 2.1, "electron_masses_by_direction_mₑ": {"along a": 1.3, "along c": 2.4, "along b": 3.5}, "electron_density_of_states_mass_mₑ": 3.2, "effective_density_of_conduction_states_at_300_K_per_cm3": 1.4e+20, "conduction_bottom_at": "near k = (0, 0.39, 0)", "distance_to_the_next_conduction_band_eV": 0.0, "hole_mass_mₑ": 2.4, "hole_masses_by_direction_mₑ": {"along b": 2.0, "along c": 2.3, "along a": 3.3}, "hole_density_of_states_mass_mₑ": 2.3, "effective_density_of_valence_states_at_300_K_per_cm3": 8.5e+19, "valence_top_at": "Γ", "distance_to_the_next_valence_band_eV": 0.04}, "ground_state": {"method": "r²SCAN+rVV10", "program": "dft", "energy_above_hull_meV_per_atom": 161, "magnetic_order": "none"}, "run_times": {"this_property": ["r²SCAN+rVV10 single point with band energies, 7 runs (52 atoms, 24 k-points): from 12 s (bands at 1 k-point) to 99 s (bands at 320 k-points) on 16 vCPUs (AMD EPYC), summing to 7.1 min.", "BoltzTraP2, band interpolation and Boltzmann transport (52 atoms, 10 bands, 437 irreducible k-points): 8 s on 4 vCPUs (Intel Xeon).", "Together these used 1.9 vCPU-hours."]}}